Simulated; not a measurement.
{"formula": "LaMgPt4Ga2", "space_group": "R-3m", "property": "electric field gradients and quadrupole couplings", "method": {"name": "r²SCAN", "program": "dft", "known_error": "These runs use's own PAW data, which differ from the ground state's."}, "notes": ["The gradients are for atoms at rest. Vzz is the tensor's principal value of largest size. A coupling is the size of eQVzz/h, for the isotope's tabulated quadrupole moment Q (Stone, IAEA, INDC(NDS)-0833, 2021). A site's number counts its element's sites in the structure's order.", "Spin–orbit coupling is left out, which can move the gradients at and beside Pt. In our tests it moved some heavy elements' by next to nothing, and Bi's in Bi₂Se₃ by over half."], "caution": "Some of these results are doubtful; see the notes after them.", "values": {"sites": {"La": {"Vzz_1e21_V_per_m2": -10.4, "asymmetry": 0.0, "isotope": "139La", "quadrupole_coupling_size_MHz": 51.7, "highest_NQR_line_MHz": 11.1}, "Mg": {"Vzz_1e21_V_per_m2": 0.2, "asymmetry": 0.0, "isotope": "25Mg", "quadrupole_coupling_size_MHz": 0.973, "highest_NQR_line_MHz": 0.292}, "Pt1": {"Vzz_1e21_V_per_m2": 0.85, "asymmetry": 0.0, "Vzz_axis": "along c (towards a neighbouring Ga)"}, "Pt2": {"Vzz_1e21_V_per_m2": 6.42, "asymmetry": 0.0, "Vzz_axis": "along c (towards a neighbouring Mg)"}, "Ga": {"Vzz_1e21_V_per_m2": 6.02, "asymmetry": 0.0, "isotope": "69Ga", "quadrupole_coupling_size_MHz": 24.9, "highest_NQR_line_MHz": 12.4}}}, "structure": {"cell": {"a": 4.311, "c": 26.73}, "sites": [["La", "3a", 0, 0, 0], ["Mg", "3b", 0, 0, 0.5], ["Pt", "6c", 0, 0, 0.1334], ["Pt", "6c", 0, 0, 0.4041], ["Ga", "6c", 0, 0, 0.2382]], "relaxed_in": "r²SCAN", "starting_structure": "a calculated one from the Alexandria database"}, "ground_state": {"method": "r²SCAN", "program": "dft", "energy_above_hull_meV_per_atom": 66, "magnetic_order": "none"}, "notes_on_the_results": {"notes": ["At Pt1, a coarser mesh of k-points changes the gradient by 9%.", "By Löwdin's projections in the DFT code, Pt1's d orbitals hold 9.19 electrons, and dxy + dx²−y² − (dxz + dyz)/2 − dz² is +0.03, with z along the axis of Vzz; Pt2's d orbitals hold 9.06 electrons, and dxy + dx²−y² − (dxz + dyz)/2 − dz² is −0.17, with z along the axis of Vzz. These counts move charge from anions to cations, so they compare only between sites with like neighbours, and to about 0.03 electron. A positive imbalance makes Vzz more positive, but uneven p orbitals, which aren't counted, often outweigh it.", "The gradient at Pt1 and Pt2 is what is left of large parts that cancel.", "At La, Mg and Ga, a coarser mesh of k-points may change the gradient by up to a quarter, or by 0.04 × 10²¹ V/m² where it is small.", "We haven't compared a gradient at Pt1 and Pt2 with measurement, so the known error doesn't cover it."]}, "run_times": {"this_property": ["r²SCAN single point with electric field gradients (8 atoms, 3,200 k-points): 92 s on 4 vCPUs (Intel Xeon).", "r²SCAN single point with electric field gradients on a coarser k-mesh as a check (8 atoms, 1,350 k-points): 19 s on 4 vCPUs (Intel Xeon).", "r²SCAN single point (8 atoms, 722 k-points): 28 s on 4 vCPUs (AMD EPYC).", "Together these used 9.3 vCPU-minutes."]}}